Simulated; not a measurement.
{"formula": "SnVS3", "space_group": "Pnma", "property": "relaxed structure and formation energy", "method": {"name": "r²SCAN+rVV10", "program": "dft"}, "notes": ["A learned potential took the relaxation's first steps, and DFT finished it. No distortion of lower symmetry was looked for, except any that an order of spins or orbitals brings, so the crystal may be unstable against one.", "The values with spin–orbit coupling rest on a further run, with no atom moved and the spins started along c. All the others leave it out.", "The hull is built from a list of measured and predicted phases of these elements, in the same method. Most of those were relaxed by a learned potential and then loosely by DFT, which in a few left the potential's cell as it was.", "In our tests the cohesive energies of 22 transition metals missed by 0.4 eV per atom on average, and a compound carries its elements' errors in proportion.", "The states at the Fermi level are averaged over about 0.1 eV.", "A label such as S1 counts that element's sites, in the structure's order.", "The formation energy is relative to grey Sn, bcc V and orthorhombic S₈.", "Our list of phases has no other structure of this formula, so none was compared.", "Without a U, r²SCAN+rVV10 can turn an insulating sulfide or selenide with moments into a metal, as r²SCAN did GaV₄S₈ in our tests, though most such metals had no gap in HSE06 either.", "r²SCAN+rVV10 can give a metal moments that are too large, or that the real one lacks, and can choose the wrong order."], "structure": {"cell": {"a": 8.552, "b": 3.621, "c": 13.01}, "sites": [["Sn", "4c", 0.0292, 0.25, 0.1599], ["V", "4c", 0.1471, 0.25, 0.5366], ["S", "4c", 0.0045, 0.25, 0.3885], ["S", "4c", 0.1812, 0.25, 0.9832], ["S", "4c", 0.2728, 0.25, 0.7055]], "relaxed_in": "r²SCAN+rVV10", "before_relaxation": {"source": "a calculated one from the Alexandria database", "space_group": "Pnma", "cell": {"a": 8.637, "b": 3.548, "c": 13.567}, "sites": [["Sn", "4c", 0.0327, 0.25, 0.1615], ["V", "4c", 0.1427, 0.25, 0.5411], ["S", "4c", 0.0154, 0.25, 0.391], ["S", "4c", 0.1846, 0.25, 0.9892], ["S", "4c", 0.2615, 0.25, 0.7042]]}}, "values": {"formation_energy_eV_per_atom": -0.804, "energy_above_hull_meV_per_atom": 92, "cohesive_energy_eV_per_atom": 4.33, "band_gap_eV": 0.0, "states_at_fermi_level_per_eV_per_atom": 0.4, "unenhanced_sommerfeld_coefficient_mJ_per_K2_per_mol_of_atoms": 0.93, "density_g_per_cm3": 4.38, "volume_Å3_per_atom": 20.14, "magnetic_order": "ferromagnetic", "kind_of_order_is_decided_in_this_method": true, "net_moment_μB_per_formula_unit": 1.2, "formation_energy_with_spin_orbit_eV_per_atom": -0.8, "band_gap_with_spin_orbit_eV": 0.0, "states_at_fermi_level_with_spin_orbit_per_eV_per_atom": 0.39, "dimensions_of_bonding": 3, "is_polar": false, "nearest_neighbours_Å": {"V–S": 2.28, "Sn–S": 2.55}, "neighbours": {"Sn": "6 S (3 at 2.55 to 2.64 and 3 at 2.98 to 3.16 Å) [2 more S at 3.61 Å]", "V": "6 S (1 at 2.28, 4 at 2.43 and 1 at 2.45 Å) [VS₆ octahedron, angles 83 to 96°]", "S1": "3 V (1 at 2.28 and 2 at 2.43 Å) and 1 Sn at 2.98 Å", "S2": "2 V at 2.43 Å and 3 Sn (1 at 2.64 and 2 at 3.16 Å)", "S3": "1 V at 2.45 Å and 2 Sn at 2.55 Å"}, "shortest_distances_of_other_pairs_Å": {"V–V": 3.24, "Sn–Sn": 3.62, "Sn–V": 3.68}, "lowest_mixture_of_other_formulas": [{"formula": "V3S4", "space_group": "C2/m", "share_of_atoms": 0.467, "formation_energy_eV_per_atom": -1.323, "structure_is_from": "the Materials Project"}, {"formula": "Sn2S3", "space_group": "Pnma", "share_of_atoms": 0.333, "formation_energy_eV_per_atom": -0.523, "structure_is_from": "the Materials Project"}, {"formula": "SnS2", "space_group": "P-3m1", "share_of_atoms": 0.2, "formation_energy_eV_per_atom": -0.521, "structure_is_from": "the Materials Project"}], "energy_above_that_mixture_meV_per_atom": 92}, "notes_on_the_results": {"notes": ["Through its 6 S, Sn shares edges with 4 Sn and 3 V, and corners with 5 V. Through its 6 S, V shares edges with 3 Sn and 4 V, and corners with 5 Sn."], "on_the_method": {"known_error": "On compounds with a large volume per atom in our tests, it missed measured formation enthalpies by 0.06 eV per atom and volumes by 1.7% on average. Its competing phases and elements may have used any of our builds. Put on one zero, their energies agreed within 0.13 meV per atom in nine of ten, but about one magnetic run in fifty ended in another state."}}, "run_times": {"relaxation_and_ground_state": ["The learned potential PET-OMat, first guess at the structure, which DFT may not use (20 atoms): 13 s on 4 vCPUs (AMD EPYC).", "r²SCAN+rVV10 single point (20 atoms, 30 k-points, spin-polarised): 22 s on 4 vCPUs (AMD EPYC).", "r²SCAN+rVV10 single point, 15 runs (light settings): from 9 s (20 atoms, 165 k-points) to 34 s (40 atoms, 72 k-points, spin-polarised) on 16 vCPUs (AMD EPYC), summing to 5.1 min.", "r²SCAN+rVV10 relaxation, 4 runs (spin-polarised): from 56 s (20 atoms, 240 k-points, 6 steps) to 3.1 min (40 atoms, 108 k-points, 6 steps) on 16 vCPUs (AMD EPYC), summing to 5.9 min.", "r²SCAN+rVV10 single point with band energies (20 atoms, 216 k-points, bands at 126 k-points, spin-polarised): 56 s on 16 vCPUs (AMD EPYC).", "r²SCAN+rVV10 single point with density of states (20 atoms, 64 k-points, 512-point k-mesh for the density of states, spin-polarised): 35 s on 16 vCPUs (AMD EPYC).", "r²SCAN+rVV10+SOC single point with density of states (20 atoms, 64 k-points, 512-point k-mesh for the density of states): 78 s on 16 vCPUs (AMD EPYC).", "Together these used 3.7 vCPU-hours."]}}